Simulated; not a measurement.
{"formula": "BaRu4Sb12", "space_group": "Im-3", "property": "electron–phonon coupling and superconductivity", "method": {"name": "An attempt at harmonic phonons and their coupling to the electrons by linear response in PBEsol, with spin–orbit coupling, and then at the isotropic Eliashberg equations, with an assumed μ* of 0.13, the conventional value (arXiv:cond-mat/9604124), which we take at the phonons' root mean square energy", "program": "dft"}, "notes": ["The second relaxation has no spin–orbit coupling.", "It's in PBEsol since we don't run r²SCAN's linear response with spin–orbit coupling."], "caution": "Some of these results are doubtful; see the notes after them.", "structure": {"cell": {"a": 9.378}, "sites": [["Ba", "2a", 0, 0, 0], ["Ru", "8c", 0.25, 0.25, 0.25], ["Sb", "24g", 0, 0.1596, 0.3444]], "relaxed_in": "r²SCAN", "starting_structure": "a calculated one from the Materials Project"}, "values": {"electron_phonon_coupling_lambda": null, "superconducting_temperature_K": null}, "ground_state": {"method": "r²SCAN", "program": "dft", "energy_above_hull_meV_per_atom": 0, "magnetic_order": "none"}, "notes_on_the_results": {"notes": ["No value is given. It is a semimetal or a poor metal, with a plasma energy of 1.4 eV in PBEsol, whose few carriers depend too much on the functional and the mesh.", "The run's numbers follow all the same. They may be far off.", "The DFT code relaxed the crystal again in PBEsol, where its volume is 2.3% smaller. Linear response gave its harmonic phonons and their coupling to the electrons, with spin–orbit coupling, on a mesh that stands for a supercell 16 Å wide. The electrons' smearing of 0.4 eV, with which the phonons were calculated, can hide a weak charge-density wave. For the sums over the Fermi surface, the phonons and their coupling were interpolated onto a much denser mesh.", "Coupling: λ = 0.25, with 0.31 states per eV per atom at PBEsol's Fermi level. The density of states is averaged over much less than 0.1 eV, and a mean over that range differs from it. The phonons that couple have a logarithmic mean of 15.7 meV and a root mean square of 17.8 meV, so λ⟨ω²⟩ = 80 meV². That product goes inversely as the mass of the atoms that move, so it weighs light atoms most, and compares the strength of scattering only between crystals of like masses. The highest phonon is 28.4 meV.", "Phonons under 16.6 meV give half of λ. By wavevector, the 39% of the zone that couples most strongly gives half. The three lowest of the 51 branches give 6%. By the atoms that move, Ba gives 0.01, Ru gives 0.05 and Sb gives 0.19.", "Transition: the isotropic Eliashberg equations give none down to 0.1 K with an assumed repulsion of μ* = 0.13, or even 0.10.", "The coupling makes the electrons 1 + λ = 1.25 times as heavy, and with that their heat capacity over the temperature is γ = 15.33 mJ/(mol K²) per formula unit. The bands alone give a plasma energy of E = 1.4 eV and a Fermi speed of v = 0.25 × 10⁶ m/s, in the mean over directions. With no isotropic transition, no gap, penetration depth or coherence length is given.", "With an eighth of the points on the mesh for the Fermi surface, λ comes out within 1%. The density of states on the mesh for the Fermi surface is 9% above the converged one, so λ is probably about as much too high. The figure that is given for the states at the Fermi level is the converged one, and not the mesh's. The phonons' own mesh wasn't refined.", "The remaining notes are on the crystal's structure and ground state.", "The ground state's Fermi level lies about 1.1 eV below a gap of about 0.5 eV, with 2 holes between them for every 17 atoms."], "on_the_method": {"known_error": "In our tests on 11 heavy superconductors it gave 0.4 to 3.4 times the measured transition temperatures, and typically 0.8 times. Those runs had passed the checks that this one failed."}}, "run_times": {"this_property": ["PBEsol single point, 2 runs (17 atoms): 9 s (3×3×3 k-mesh) and 25 s (6×6×6 k-mesh) on 4 vCPUs (Intel Xeon).", "PBEsol relaxation (17 atoms, 5×5×5 k-mesh, 5 steps): 11 s on 16 vCPUs (Intel Xeon).", "PBEsol+SOC DFPT electron–phonon coupling with its ground state, Boltzmann resistivity and Eliashberg equations (17 atoms, 4×4×4 k-mesh, 2×2×2 q-mesh, 10×10×10 fine k- and q-mesh): 55 min on 60 vCPUs (Intel Xeon).", "Together these used 55 vCPU-hours."]}}